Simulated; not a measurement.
{"formula": "BaSr2Ag4", "space_group": "Immm", "property": "barrier to an atom's migration", "of": {"atom": "Ag", "mechanism": "interstitial", "path": "the easiest that leads in all three directions"}, "method": {"name": "r²SCAN in a supercell, on paths from nudged elastic bands in the learned potential PET-MAD", "program": "The DFT code, with UPET 0.3.1 and ASE 3.30 for the paths", "known_error": ""}, "notes": ["The barrier is the least energy, above the lowest form of one isolated interstitial, at which the hops that were found join into one network in three directions. The energy to make the interstitial, its binding to other defects, and zero-point motion are left out.", "The supercell has 63 atoms and repeats every 13.3 Å, with the crystal's lattice held. The interstitial is neutral, since the crystal is a metal.", "The potential's own figures, the hops' lengths, the neighbours at the saddle and the size corrections come from structures that the learned potential PET-MAD relaxed and DFT didn't. The potential was trained on r²SCAN.", "Each energy has its own size correction, for the strain between the defect and its periodic copies, which the potential finds in a cell of 315 atoms.", "An element's sites are numbered in the order in which the structure lists them.", "The search follows a limited number of forms and hops, and can miss a lower path.", "Fixed settings of the search for hops, unless a run says otherwise: BFGS relaxes the defect's forms to 0.015 eV/Å or for 150 steps, whichever comes first. Each hop is first relaxed halfway along, in up to 5 of the roomiest ways past the atoms in between. Only hops that may bear on a barrier, and a few more, get a band, by one of those ways. Another way gets one only if its middle lies below that band's top, so a lower way can be missed. A band starts with 5 to 9 images between its ends, and has springs of 1 eV/Å² and the improved tangent. FIRE moves it to 0.3 eV/Å or for 25 steps, and then, with its top image climbing and looser limits for the others, to 0.04 eV/Å or for 80 steps. A band that passes a resting place is split there. A top image that hasn't settled is then moved on its own, by BFGS. A hop is given up if its ends relax to other places, if over 0.12 eV/Å is left on its top image, or if an atom jumps over 2.2 Å between images. In a larger cell BFGS relaxes each form and saddle to 0.01 eV/Å or for 110 steps, with a saddle kept from moving along its unstable mode, or along its band if none is found. It counts as lost there if its fastest atom's distance to one of its 4 nearest neighbours changes by over 0.3 Å. Any band still running 120 minutes into the search is stopped, and so is any relaxation at 180 minutes.", "Fixed settings of the denser bands in PET-MAD: up to 12 hops that still have no saddle, and may decide the easiest path or the barrier that was asked for, get such bands from two starts, and keep the lower. Those have 7 to 35 images between their ends, whatever number the run has set, and springs of 5 eV/Å². FIRE moves them whole for up to 250 steps, and only then do their top images climb, by BFGS. They are given up 220 minutes into the search, and in this potential the search's other two limits on time are 180 minutes longer than usual.", "Fixed settings of DFT's correction of a hop: it takes up to 10 quasi-Newton steps, which start from the potential's force constants and move no atom over 0.2 Å. They end once the next is predicted to change the energy by under 0.02 eV, or 0.06 after the last that is allowed, and that change is added. A saddle whose first forces reach 0.15 eV/Å (rms) is also tested by a step off it, if any step is left."], "caution": "Some of these results are doubtful; see the notes after them.", "structure": {"cell": {"a": 4.429, "b": 4.747, "c": 20.601}, "sites": [["Ba", "2a", 0, 0, 0], ["Sr", "4j", 0.5, 0, 0.3145], ["Ag", "4i", 0, 0, 0.4319], ["Ag", "4j", 0.5, 0, 0.1442]], "relaxed_in": "r²SCAN", "starting_structure": "a calculated one from the Alexandria database"}, "values": {"barrier_in_all_three_directions_eV": 0.76, "hops_calculated_in_DFT": [{"between": "form C and form D", "length_Å": 3.17, "direction": "in the bc plane", "saddle_above_the_lowest_form_eV": 0.76}, {"between": "form B and form D", "atoms_move_in_step": false, "atoms_move_by_Å": [3.93, 1.31], "saddle_above_the_lowest_form_eV": 0.76}], "energy_above_the_lowest_form_eV": {"form A": 0.0, "form B": 0.11}, "neighbours_of_the_moving_atom": {"at_the_limiting_saddle": "2 Ag at 2.65 Å, 2 Ba at 2.85 to 3.31 Å and 1 Sr at 2.96 Å", "nearest_other_atom_there": "Ag at 3.12 Å", "nearest_Ag_there_had_they_not_moved": "2.32 Å"}, "size_correction_in_the_barrier_eV": -0.04, "by_the_learned_potential_alone": {"barrier_in_all_three_directions_eV": 0.75, "energies_along_the_limiting_hop_without_size_correction_eV": [0.3, 0.39, 0.54, 0.68, 0.76, 0.79, 0.72, 0.59, 0.54], "limiting_hop_bows_by_Å": 0.5}}, "ground_state": {"method": "r²SCAN", "program": "dft", "energy_above_hull_meV_per_atom": 6, "magnetic_order": "none"}, "notes_on_the_results": {"notes": ["As the potential relaxes it, without DFT, the interstitial can rest in several forms. Form A is at (0.50, 0.50, 0.26), with 4 Ag at 2.89 to 3.13 Å and 4 Sr at 2.94 to 2.98 Å. Form B, which is 0.12 eV higher, is a pair of Ag atoms 2.63 Å apart, in place of one on a site of Ag2. Form C, which is 0.28 eV higher, is at (0.00, 0.00, 0.11), with 6 Ag at 2.68 to 3.11 Å, 1 Ba at 2.92 Å and 2 Sr at 3.07 Å. Form D, which is 0.55 eV higher, is at (0.00, 0.50, 0.00), with 4 Ag at 2.73 Å and 2 Ba at 2.92 Å.", "For the lowest interstitial, the limiting saddle, the other form and the other saddle, DFT's energy is that of a structure which the potential relaxed and DFT didn't, since DFT's forces on it were already small. The path also needs 3 other kinds of hop, with lower saddles, which this calculation left to the potential.", "On the potential's interstitial and saddle, r²SCAN found forces of 0.03 eV/Å (rms), for which the change from relaxing, under 0.02 eV, was only estimated.", "Of 19 candidate hops, the potential has a finished band for 12. The search dropped 4 of the 19 beforehand, for lying over about 5 eV halfway or for sliding to another resting place. With no correction for the cell's size, it has the limiting hop's top at 0.79 eV. The lowest hops that this calculation left to the potential are one from form A to form B, in which 2 atoms move together, by 2.18 and 1.31 Å, with its top at 0.22 eV; one from form B to form C, in which 2 atoms move together, by 1.31 and 1.26 Å, at 0.32 eV; one from form A to form A, of 3.23 Å, at 0.54 eV. Those with no finished band include one from form A to form D, in which 2 atoms move, by 3.86 and 2.59 Å, whose roughly relaxed middle lies at 1.15 eV.", "The easiest path, which crosses the crystal along a, takes 0.21 eV, by a calculation that rests partly on structures which only the potential relaxed.", "In the supercell the potential has 0.22 eV for the saddle that limits its own easiest path, and on the same structures, with no atom moved, a second potential, PET-OMat, has 0.23 eV."]}, "run_times": {"this_property": ["The learned potential PET-MAD, relaxations and nudged elastic bands for an interstitial's hops, then single points of the smaller cell in PET-OMat (64 atoms, at least 12 paths, minima and saddles relaxed again with 316 atoms): 79 min on 16 vCPUs (AMD EPYC).", "The learned potential PET-MAD, finite-difference Hessian to precondition DFT's steps, 4 runs (64 atoms): 40 to 53 s each on 4 vCPUs, summing to 3.1 min.", "r²SCAN single point, 4 runs (64 atoms, 32 k-points): 49 s to 1.8 min each on 16 vCPUs (AMD EPYC), summing to 5.2 min.", "Together these used 23 vCPU-hours."]}}